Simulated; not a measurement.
{"formula": "C22H32N6O6", "space_group": "P-1", "property": "spin–orbit splittings at the band edges", "method": {"name": "r²SCAN with spin–orbit coupling", "program": "dft", "known_error": "In our tests on 11 semiconductors with no atom heavier than tellurium, r²SCAN's split-off energies were typically 5% under the measured ones (in Carrier and Wei, arXiv:cond-mat/0403409), while its gaps are usually too narrow, and its spin splittings have had only one test against measurement (Sakano et al., arXiv:1205.3005)."}, "notes": ["The bands, and so the gap, were made self-consistent with spin–orbit coupling, with no atom moved.", "The crystal has an inversion, which with time reversal keeps every level twofold, so no band's spins are split.", "Coordinates of k are in the reciprocal axes of the conventional cell.", "The remaining notes are on the crystal's structure and ground state.", "In a crystal of molecules, the gap in r²SCAN+rVV10 was typically 35 to 45% narrower than by G₀W₀ in our tests."], "values": {"r²SCAN_gap_without_the_coupling_eV": 3.22, "r²SCAN_gap_with_the_coupling_eV": 3.22, "valence_top_at": "zone-boundary point k = (0, 0, 0.5)", "conduction_bottom_at": "zone-boundary point k = (0, 0, 0.5)", "valence_spin_splitting_meV": 0, "valence_spin_splitting_coefficient_α_eV_Å": 0, "conduction_spin_splitting_meV": 0, "conduction_spin_splitting_coefficient_α_eV_Å": 0}, "structure": {"cell": {"a": 6.649, "b": 7.024, "c": 12.278, "alpha": 105.99, "beta": 94.53, "gamma": 96.74}, "sites": [["C", "2i", 0.0435, 0.1464, 0.1675], ["C", "2i", 0.2073, 0.0469, 0.1065], ["C", "2i", 0.2098, 0.828, 0.1001], ["C", "2i", 0.2585, 0.3111, 0.7226], ["C", "2i", 0.2733, 0.7739, 0.4254], ["C", "2i", 0.3912, 0.753, 0.0414], ["C", "2i", 0.3846, 0.611, 0.6946], ["C", "2i", 0.4047, 0.5324, 0.0261], ["C", "2i", 0.416, 0.2207, 0.6727], ["C", "2i", 0.4373, 0.6684, 0.3688], ["C", "2i", 0.4538, 0.4678, 0.3571], ["H", "2i", 0.0409, 0.827, 0.615], ["H", "2i", 0.0667, 0.6029, 0.7898], ["H", "2i", 0.0706, 0.1622, 0.5059], ["H", "2i", 0.0677, 0.7375, 0.0534], ["H", "2i", 0.1529, 0.5192, 0.468], ["H", "2i", 0.1423, 0.2275, 0.7554], ["H", "2i", 0.1967, 0.0689, 0.0214], ["H", "2i", 0.2184, 0.8108, 0.1863], ["H", "2i", 0.2685, 0.4412, 0.9721], ["H", "2i", 0.3527, 0.1367, 0.1488], ["H", "2i", 0.345, 0.3702, 0.3859], ["H", "2i", 0.365, 0.7664, 0.7068], ["H", "2i", 0.3841, 0.7807, 0.9575], ["H", "2i", 0.4002, 0.5008, 0.1085], ["H", "2i", 0.4261, 0.0651, 0.6651], ["H", "2i", 0.4674, 0.1566, 0.9098], ["O", "2i", 0.0535, 0.3357, 0.1703], ["O", "2i", 0.0863, 0.9383, 0.789], ["O", "2i", 0.2545, 0.946, 0.4247], ["N", "2i", 0.0109, 0.2569, 0.4669], ["N", "2i", 0.1533, 0.6688, 0.4782], ["N", "2i", 0.2431, 0.5032, 0.733]], "relaxed_in": "r²SCAN+rVV10", "starting_structure": "a measured one from the Crystallography Open Database"}, "ground_state": {"method": "r²SCAN+rVV10", "program": "dft", "energy_above_hull_meV_per_atom": 169, "magnetic_order": "none"}, "notes_on_the_results": {"notes": ["Without the coupling, neither edge is a threefold level that lies clear of the other bands, so no split-off energy is given.", "The remaining notes are on the crystal's structure and ground state.", "Its volume ends 7% smaller than in the measured structure from which it began. The calculation leaves out thermal and zero-point expansion."]}, "run_times": {"this_property": ["r²SCAN single point, 2 runs (66 atoms): 6 s (24 k-points) and 18 s (84 k-points) on 16 vCPUs (AMD EPYC).", "r²SCAN single point with band energies, 2 runs (66 atoms, 24 k-points): 7 s (bands at 25 k-points) and 21 s (bands at 104 k-points) on 16 vCPUs (AMD EPYC).", "r²SCAN+SOC single point with band energies (66 atoms, 24 k-points, with a search for the band edges over many further k-points): 23 s on 16 vCPUs (AMD EPYC).", "Together these used 20 vCPU-minutes."]}}